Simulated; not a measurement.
{"formula": "Ca5MnP4", "space_group": "Cm", "property": "altermagnetism and spin splitting", "method": {"name": "r²SCAN", "program": "dft", "known_error": "Its classing of a given order agreed with a second analysis for all 137 antiferromagnets in our tests, so it is as sure as the calculated order and structure."}, "notes": ["The remaining notes are on the crystal's structure and ground state.", "r²SCAN can choose the wrong magnetic order, or give one to a crystal that really has none."], "caution": "The crystal's structure or ground state is in some doubt; see the notes after the results.", "structure": {"cell": {"a": 16.118, "b": 4.218, "c": 7.251, "beta": 92.06}, "sites": [["Ca", "2a", 0, 0, 0], ["Ca", "2a", 0.0786, 0, 0.4904], ["Ca", "2a", 0.2328, 0, 0.8477], ["Ca", "2a", 0.4344, 0, 0.6475], ["Ca", "2a", 0.8263, 0, 0.3218], ["Mn", "2a", 0.6303, 0, 0.1444], ["P", "2a", 0.2041, 0, 0.2357], ["P", "2a", 0.4816, 0, 0.2786], ["P", "2a", 0.5981, 0, 0.8017], ["P", "2a", 0.8468, 0, 0.7522]], "relaxed_in": "r²SCAN", "starting_structure": "a calculated one from the Open Quantum Materials Database"}, "values": {"is_altermagnet": false, "largest_spin_moment_within_a_sphere_μB": 4.02}, "ground_state": {"method": "r²SCAN", "program": "dft", "energy_above_hull_meV_per_atom": 52, "magnetic_order": "antiferromagnetic"}, "notes_on_the_results": {"notes": ["In the calculated order, spins are opposed in all of the Mn–Mn pairs at 4.22 Å. The real crystal's pattern can be another.", "It isn't an altermagnet, since a translation takes one spin's atoms to the other's, which makes the two spins' bands the same at every k-point. None of the orders that were searched is one.", "The remaining notes are on the crystal's structure and ground state.", "Without a U, the gap in r²SCAN of a compound with moments on an open d shell can be several times too narrow."]}}